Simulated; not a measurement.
{"material": "amorphous Ti₀.₇B₀.₃O₁.₅₉N₀.₁₈ on GaN", "family": "amorphous insulators on GaN and silicon carbide", "design": {"channel": "GaN", "host": "Ti", "guest": "B", "share": 0.3, "nitrogen": 0.1}, "what": "one cell of amorphous Ti₀.₇B₀.₃O₁.₅₉N₀.₁₈", "formula": "Ti28B12N6O65", "method": "Quenched from the melt with the learned potential PET-MAD, which also gave the vibrations, and relaxed with its cell in r²SCAN (our DFT code). The gap with vibrations is from one snapshot, so its difference from the gap at rest is noisy. A gap is at Γ. It passes over one filled level for every 20 anions, and up to as many empty ones that are spread over fewer than ten atoms. The optical permittivity is from r²SCAN in VASP.", "check_against_measurements": {"summary": "Barriers for holes were compared with 18 photoemission values from three groups, mostly of simple oxides on GaN. A change of insulator within one group's values was 0.63 eV off, against 1.03 eV for predicting no change, but among the metal oxides alone it was hardly better than predicting no change. Barriers for electrons failed the same check (1.6 eV off, no better than no change), and oxynitrides, the interface's own dipole and the other properties are unchecked.", "properties": {"barrier for holes": {"bar": "missed, with an error in a change of 0.63 eV, where 0.5 was allowed and predicting no change gives 1.03", "least_change_taken_as_resolved": "0.65 eV"}}, "failed": {"barrier for electrons": "an error in a change of 1.63 eV, against a bar of 0.50 and 1.60 for predicting no change"}}, "known_limit": "Against 12 measured cases on GaN and SiC, ten of this method's conduction edges were within about 0.8 eV, as often high as low. MgO's was about 3 eV too low, and that of an oxide of Al and Ti 1.5 eV too high. So a change in the barrier for electrons between insulators was no better than predicting none.", "caveats": ["By our own rule, a cell is partly crystallised if its cations' strongest Bragg peak is over half a perfect crystal's. Glassy ones have 0.15 to 0.4 of it, and some lie between.", "The hybrid's gaps of these glasses can miss those of real films by about 2 eV either way. Silica's is 9.9 eV against a measured 8.9 (Afanas'ev and Stesmans, 2000), and MgO's barriers on GaN are 2.3 eV for holes and 0.1 for electrons, against a measured 1.2 and 2.8 (Supardan and colleagues, 2019)."], "quench_ps": 15.0, "partly_crystallised": false, "gap_ev": {"r2scan": 2.993, "hse06": 4.133, "dielectric_dependent_pbe0": 4.644, "dielectric_dependent_pbe0_with_vibrations": 4.303}, "cations": {"B": {"anions_around": 3.083, "median_bond_angstrom": 1.379}, "Ti": {"anions_around": 5.286, "median_bond_angstrom": 1.912}}, "largest_force_left_ev_angstrom": 0.047, "structure_from_learned_potential": {"lattice_angstrom": [[11.212, 0.0, 0.0], [0.0, 11.212, 0.0], [0.0, 0.0, 11.212]], "sites_fractional": [["B", 0.2199, 0.215, 0.9648], ["O", 0.262, 0.7074, 0.7949], ["Ti", 0.1685, 0.5713, 0.8084], ["O", 0.8494, 0.5808, 0.5717], ["Ti", 0.1532, 0.7816, 0.1726], ["B", 0.3837, 0.8506, 0.2906], ["B", 0.597, 0.0929, 0.7844], ["O", 0.0244, 0.4478, 0.3562], ["O", 0.2382, 0.4856, 0.939], ["N", 0.6117, 0.2547, 0.0773], ["O", 0.8554, 0.8986, 0.9558], ["Ti", 0.2047, 0.1462, 0.7117], ["Ti", 0.85, 0.4177, 0.6025], ["O", 0.2319, 0.9837, 0.7248], ["O", 0.8276, 0.8138, 0.4987], ["O", 0.1454, 0.2081, 0.062], ["O", 0.8674, 0.2307, 0.5984], ["Ti", 0.1985, 0.7699, 0.4623], ["O", 0.1993, 0.428, 0.4606], ["B", 0.9704, 0.167, 0.5611], ["O", 0.2186, 0.4828, 0.6927], ["O", 0.0796, 0.851, 0.8702], ["B", 0.8078, 0.8586, 0.3831], ["Ti", 0.6155, 0.797, 0.2021], ["O", 0.5842, 0.5786, 0.4667], ["O", 0.7522, 0.0055, 0.1033], ["O", 0.4556, 0.8483, 0.8259], ["O", 0.9465, 0.482, 0.1269], ["O", 0.6004, 0.1953, 0.7105], ["O", 0.787, 0.3988, 0.4393], ["Ti", 0.8512, 0.6233, 0.1025], ["Ti", 0.6999, 0.5071, 0.8654], ["O", 0.656, 0.9932, 0.7529], ["O", 0.8516, 0.4762, 0.784], ["O", 0.7831, 0.1494, 0.3137], ["Ti", 0.467, 0.6848, 0.8003], ["Ti", 0.4039, 0.1042, 0.2923], ["O", 0.8046, 0.591, 0.2576], ["Ti", 0.2361, 0.8707, 0.8359], ["O", 0.4328, 0.609, 0.6557], ["N", 0.4701, 0.7563, 0.3185], ["O", 0.3065, 0.8381, 0.1994], ["Ti", 0.7082, 0.8952, 0.6268], ["B", 0.626, 0.3171, 0.7347], ["O", 0.3362, 0.2248, 0.6638], ["O", 0.0303, 0.5099, 0.9032], ["B", 0.1747, 0.1579, 0.1694], ["Ti", 0.4527, 0.1992, 0.5492], ["Ti", 0.9287, 0.796, 0.8589], ["Ti", 0.4827, 0.6956, 0.5037], ["O", 0.1651, 0.199, 0.8568], ["Ti", 0.7649, 0.1591, 0.4706], ["N", 0.385, 0.9547, 0.3656], ["O", 0.6235, 0.637, 0.8106], ["Ti", 0.0926, 0.5394, 0.0634], ["Ti", 0.6059, 0.4115, 0.4538], ["B", 0.0754, 0.4237, 0.4646], ["O", 0.0793, 0.7218, 0.557], ["Ti", 0.3452, 0.5441, 0.049], ["O", 0.6122, 0.2334, 0.478], ["O", 0.763, 0.7883, 0.1071], ["O", 0.4312, 0.6338, 0.9489], ["O", 0.859, 0.6452, 0.9137], ["O", 0.8937, 0.9147, 0.3241], ["O", 0.0751, 0.1698, 0.6197], ["O", 0.1949, 0.4681, 0.1685], ["O", 0.4553, 0.3875, 0.5385], ["N", 0.1485, 0.6872, 0.3164], ["O", 0.0735, 0.9185, 0.1843], ["O", 0.305, 0.9488, 0.9662], ["O", 0.373, 0.5771, 0.225], ["O", 1.0, 0.6913, 0.0966], ["O", 0.5576, 0.0907, 0.2387], ["Ti", 0.9235, 0.7148, 0.5992], ["O", 0.8506, 0.8248, 0.7162], ["O", 0.5333, 0.8824, 0.085], ["Ti", 0.3304, 0.4922, 0.5691], ["Ti", 0.6952, 0.1404, 0.179], ["O", 0.7158, 0.5126, 0.0297], ["O", 0.9488, 0.1012, 0.4623], ["O", 0.2099, 0.6695, 0.0545], ["O", 0.9979, 0.6447, 0.7565], ["O", 0.1389, 0.9174, 0.4209], ["O", 0.0109, 0.4075, 0.565], ["O", 0.6972, 0.8415, 0.333], ["O", 0.7157, 0.0165, 0.5223], ["O", 0.0939, 0.1418, 0.2584], ["O", 0.7754, 0.3453, 0.201], ["O", 0.3733, 0.2073, 0.4108], ["B", 0.9324, 0.563, 0.8384], ["Ti", 0.6273, 0.4084, 0.144], ["O", 0.5296, 0.0966, 0.8886], ["O", 0.6833, 0.3838, 0.6481], ["O", 0.4675, 0.4255, 0.0564], ["N", 0.3228, 0.6162, 0.4576], ["Ti", 0.4956, 0.2856, 0.965], ["O", 0.4422, 0.0326, 0.5606], ["Ti", 0.2253, 0.5424, 0.323], ["B", 0.395, 0.943, 0.4935], ["Ti", 0.4637, 0.9477, 0.9535], ["B", 0.469, 0.6484, 0.2459], ["N", 0.5959, 0.3698, 0.8456], ["O", 0.2921, 0.1225, 0.182], ["O", 0.3399, 0.2346, 0.969], ["O", 0.3513, 0.8349, 0.5377], ["B", 0.7919, 0.9006, 0.0586], ["O", 0.5682, 0.405, 0.2999], ["O", 0.5872, 0.7996, 0.5926], ["Ti", 0.8688, 0.4456, 0.2863], ["Ti", 0.036, 0.0, 0.3257], ["O", 0.5721, 0.6336, 0.1816]]}, "structure_after_r2scan": {"lattice_angstrom": [[11.134, 0.1, -0.064], [0.1, 10.914, 0.007], [-0.064, 0.007, 11.434]], "sites_fractional": [["B", 0.2232, 0.2197, 0.9701], ["O", 0.2634, 0.7077, 0.7966], ["Ti", 0.1704, 0.5689, 0.8101], ["O", 0.8571, 0.575, 0.5684], ["Ti", 0.1496, 0.7821, 0.1767], ["B", 0.3853, 0.852, 0.2936], ["B", 0.5925, 0.095, 0.7818], ["O", 0.0216, 0.4325, 0.3557], ["O", 0.2429, 0.4835, 0.9441], ["N", 0.6192, 0.2582, 0.0658], ["O", 0.8496, 0.895, 0.9593], ["Ti", 0.2097, 0.1505, 0.7173], ["Ti", 0.8508, 0.4098, 0.6009], ["O", 0.2421, 0.9851, 0.7336], ["O", 0.8215, 0.8093, 0.5024], ["O", 0.1404, 0.2188, 0.059], ["O", 0.8692, 0.2244, 0.6103], ["Ti", 0.1974, 0.7736, 0.4577], ["O", 0.1996, 0.427, 0.4599], ["B", 0.9732, 0.1657, 0.5662], ["O", 0.2207, 0.481, 0.6947], ["O", 0.0787, 0.8529, 0.8735], ["B", 0.8079, 0.8575, 0.3896], ["Ti", 0.6153, 0.8029, 0.2063], ["O", 0.5922, 0.5794, 0.4666], ["O", 0.7489, 0.0009, 0.1096], ["O", 0.452, 0.8538, 0.8325], ["O", 0.9481, 0.4664, 0.1209], ["O", 0.593, 0.1967, 0.7049], ["O", 0.7879, 0.3773, 0.4402], ["Ti", 0.8497, 0.6156, 0.1003], ["Ti", 0.7017, 0.5056, 0.8615], ["O", 0.6532, 0.9914, 0.7562], ["O", 0.8525, 0.4749, 0.7847], ["O", 0.7766, 0.132, 0.3188], ["Ti", 0.4676, 0.6876, 0.7962], ["Ti", 0.3974, 0.1138, 0.2897], ["O", 0.8005, 0.5707, 0.2497], ["Ti", 0.238, 0.8724, 0.8448], ["O", 0.432, 0.6128, 0.6524], ["N", 0.4738, 0.7542, 0.319], ["O", 0.3021, 0.8394, 0.2081], ["Ti", 0.7069, 0.8984, 0.6288], ["B", 0.6225, 0.3201, 0.7294], ["O", 0.3344, 0.2343, 0.6613], ["O", 0.0344, 0.5047, 0.9024], ["B", 0.1576, 0.1664, 0.1675], ["Ti", 0.4512, 0.2027, 0.5483], ["Ti", 0.9273, 0.799, 0.8579], ["Ti", 0.4862, 0.6969, 0.5033], ["O", 0.1755, 0.209, 0.8593], ["Ti", 0.7678, 0.1679, 0.4688], ["N", 0.3942, 0.9602, 0.3642], ["O", 0.6262, 0.6423, 0.8058], ["Ti", 0.0972, 0.5323, 0.0628], ["Ti", 0.6094, 0.4098, 0.4466], ["B", 0.0756, 0.4145, 0.4627], ["O", 0.081, 0.7298, 0.5574], ["Ti", 0.35, 0.5526, 0.0473], ["O", 0.6072, 0.2307, 0.4744], ["O", 0.7627, 0.7806, 0.1105], ["O", 0.4349, 0.6352, 0.9436], ["O", 0.8645, 0.6452, 0.9155], ["O", 0.9011, 0.9073, 0.3373], ["O", 0.0769, 0.1554, 0.6271], ["O", 0.1938, 0.4641, 0.1727], ["O", 0.4583, 0.3917, 0.5353], ["N", 0.1429, 0.6846, 0.3179], ["O", 0.0656, 0.922, 0.1813], ["O", 0.3037, 0.9535, 0.9739], ["O", 0.3736, 0.5765, 0.2238], ["O", 0.0007, 0.6822, 0.104], ["O", 0.5489, 0.107, 0.2278], ["Ti", 0.9266, 0.7142, 0.6006], ["O", 0.8512, 0.8275, 0.7151], ["O", 0.5299, 0.886, 0.0882], ["Ti", 0.329, 0.4925, 0.5687], ["Ti", 0.6958, 0.1448, 0.18], ["O", 0.7191, 0.5104, 0.0249], ["O", 0.9537, 0.1164, 0.4589], ["O", 0.21, 0.6726, 0.0557], ["O", 0.9993, 0.6438, 0.7574], ["O", 0.1443, 0.9274, 0.4115], ["O", 0.0136, 0.3946, 0.5609], ["O", 0.6991, 0.85, 0.333], ["O", 0.7218, 0.0228, 0.5314], ["O", 0.0674, 0.1559, 0.246], ["O", 0.7734, 0.3228, 0.1996], ["O", 0.3678, 0.211, 0.4118], ["B", 0.935, 0.5601, 0.8392], ["Ti", 0.6281, 0.4144, 0.1407], ["O", 0.5268, 0.1042, 0.8843], ["O", 0.6832, 0.3856, 0.6463], ["O", 0.473, 0.4294, 0.056], ["N", 0.323, 0.6162, 0.4555], ["Ti", 0.4982, 0.2868, 0.9616], ["O", 0.4428, 0.034, 0.5613], ["Ti", 0.2288, 0.5403, 0.3236], ["B", 0.3967, 0.947, 0.4894], ["Ti", 0.4619, 0.9549, 0.9579], ["B", 0.4713, 0.6465, 0.2455], ["N", 0.5928, 0.3741, 0.8387], ["O", 0.2714, 0.1216, 0.193], ["O", 0.3443, 0.2293, 0.9856], ["O", 0.3492, 0.8378, 0.5297], ["B", 0.7899, 0.8957, 0.0618], ["O", 0.5716, 0.4039, 0.2947], ["O", 0.5828, 0.8035, 0.5916], ["Ti", 0.878, 0.4252, 0.2703], ["Ti", 0.0315, 0.0065, 0.3219], ["O", 0.5727, 0.633, 0.1794]]}, "run_times": ["r²SCAN and HSE06 on the channel's crystal in our DFT code (4 atoms): 11 s on 16 vCPUs (Intel Xeon).", "melt, quench and vibrations of the glass with PET-MAD, 6 runs (111 atoms): 938 to 2,331 s each on 4 vCPUs (AMD EPYC, Intel Xeon).", "r²SCAN relaxation of the glass in our DFT code, 6 runs (111 atoms): 244 to 857 s each on 16 vCPUs (AMD EPYC, Intel Xeon).", "levels of the glass in our DFT code, once with HSE06 and twice with dielectric-dependent PBE0, 6 runs (111 atoms): 307 to 549 s each on 16 vCPUs (AMD EPYC, Intel Xeon).", "melt and quench of the insulator on the channel with PET-MAD, 10 runs (295 atoms): 966 to 1,908 s each on 16 vCPUs (AMD EPYC, Intel Xeon).", "r²SCAN relaxation of the stack in our DFT code, 10 runs (385 atoms): 382 to 1,421 s each on 16 vCPUs (AMD EPYC, Intel Xeon)."]}